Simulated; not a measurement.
{"material": "amorphous SiSnO₄ on Ga₂AsSb", "family": "amorphous insulators on silicon, germanium and other cubic channels", "design": {"channel": "Ga2AsSb", "host": "Sn", "guest": "Si", "share": 0.5, "nitrogen": 0}, "what": "one periodic stack of amorphous SiSnO₄ and Ga₂AsSb(001), with two interfaces", "formula": "Ga48Sn26As20O116Sb20Si26", "method": "A stack is periodic, with two abrupt interfaces on Ga₂AsSb(001), and has no native oxide, interlayer, hydrogen or fixed charge. Both of the channel's faces end in Ga. The insulator has just enough extra anions to take the electrons of the faces' cut bonds. The channel is an unstrained, ordered cell of eight atoms, and not a random alloy. The insulator was melted and quenched between the faces by the learned potential PET-MAD, with every mass set to 25 u, under restraints that keep the channel whole, its back bonds free of anions, the anions apart and the film unpolarised. Then r²SCAN relaxed it for up to about eight steps at one k-point, with the channel's inner planes held, and lined up the two sides by the potentials at their atoms. The insulator's edges are medians over 6 cells of the glass alone, which PET-MAD quenched and r²SCAN relaxed. They are from PBE0 with 1/ε∞ of exact exchange, in one snapshot of PET-MAD's zero-point and 300 K vibrations. The channel's edges are HSE06's at r²SCAN's lattice, with the valence edge raised as spin–orbit coupling raises r²SCAN's. The code is our DFT code, but for the channel's lattice and spin–orbit shift and the glass's ε∞, which are VASP's.", "check_against_measurements": {"summary": "This method failed its check, against internal photoemission from one group on 12 channels and photoemission from seven groups on silicon. Between channels, a change in the insulator's conduction edge over the channel's valence edge was 0.68 eV off (root mean square), where 0.5 was allowed and predicting no change gives 0.70. A change of insulator was 0.69 eV off for electrons, against 0.64, and 0.87 for holes, against 0.92. Without silica, both were about twice as far off as predicting no change. Against internal photoemission, the conduction edges of insulators other than silica lay 0.5 eV too low on silicon, on average, and 0.5 eV too high on germanium. Barriers for holes were 0.7 eV too high on average, and Al₂O₃'s and HfO₂'s on silicon 0.9 to 2.3 eV too high. Nine of the alloy channels weren't compared, SiGe among them. The channel's gap, which the barrier for electrons subtracts, is unchecked, as are the density, the permittivity and the bonds.", "properties": {}}, "caveats": ["The potential feels no long-range field, and it sets where the ions near the interface end up, and so the interface's dipole. Melting eight pairs again in r²SCAN moved their mean barriers by up to 0.7 eV, and the standard errors leave that out.", "A stack has a gap if r²SCAN gives it over 0.3 eV at its one k-point. The others are averaged in, and the mean is unsound if they are the majority.", "By our own rule, a cell is partly crystallised if its cations' strongest Bragg peak is over half a perfect crystal's. Glassy ones have 0.15 to 0.4 of it, and some lie between.", "The hybrid's gaps of these glasses can miss those of real films by about 2 eV either way. Silica's is 9.9 eV against a measured 8.9 (Afanas'ev and Stesmans, 2000)."], "this_stack": {"electron_barrier_ev": null, "hole_barrier_ev": null, "r2scan_gap_at_one_k_point_ev": 0.093}, "mean_of_all_stacks": {"electron_barrier_ev": null, "hole_barrier_ev": null, "percent_with_a_gap": 10.0}, "partly_crystallised": false, "strongest_bragg_peak_of_the_cations": 0.147, "mean_atom_of_the_channel_faces": {"bonds_to_insulator_anions": 2.312, "bonds_to_insulator_cations": 0.062, "bonds_along_the_face": 0.0, "share_with_under_four_bonds": 0.0}, "largest_force_left_ev_angstrom": 0.229, "quench_ps": 13.8, "structure_from_learned_potential": {"lattice_angstrom": [[11.814, 0.0, 0.0], [0.0, 11.814, 0.0], [0.0, 0.0, 34.699]], "sites_fractional": [["Ga", 0.0705, 0.9898, 0.4281], ["Ga", 0.214, 0.257, 0.4205], ["Ga", 0.0236, 0.5335, 0.4233], ["Ga", 0.1832, 0.7646, 0.4458], ["Ga", 0.5007, 0.0044, 0.4157], ["Ga", 0.7252, 0.222, 0.4252], ["Ga", 0.5228, 0.5103, 0.4282], ["Ga", 0.6679, 0.7303, 0.4283], ["As", 0.1072, 0.3814, 0.3774], ["Sb", 0.3648, 0.1401, 0.3806], ["As", 0.1509, 0.8688, 0.3771], ["Sb", 0.3689, 0.6252, 0.3875], ["As", 0.6281, 0.3714, 0.3848], ["Sb", 0.8894, 0.1075, 0.3902], ["As", 0.614, 0.8718, 0.3774], ["Sb", 0.8646, 0.6477, 0.3885], ["Ga", 0.0004, 0.2423, 0.341], ["Ga", 0.2448, 0.0057, 0.3378], ["Ga", 0.0101, 0.7535, 0.342], ["Ga", 0.2431, 0.5007, 0.3415], ["Ga", 0.5127, 0.2545, 0.3405], ["Ga", 0.7471, 0.0002, 0.3422], ["Ga", 0.4975, 0.7367, 0.3399], ["Ga", 0.7476, 0.5049, 0.3439], ["As", 0.125, 0.125, 0.2979], ["Sb", 0.375, 0.375, 0.2979], ["As", 0.125, 0.625, 0.2979], ["Sb", 0.375, 0.875, 0.2979], ["As", 0.625, 0.125, 0.2979], ["Sb", 0.875, 0.375, 0.2979], ["As", 0.625, 0.625, 0.2979], ["Sb", 0.875, 0.875, 0.2979], ["Ga", 0.0087, 0.0, 0.2553], ["Ga", 0.2413, 0.25, 0.2553], ["Ga", 0.0087, 0.5, 0.2553], ["Ga", 0.2413, 0.75, 0.2553], ["Ga", 0.5087, 0.0, 0.2553], ["Ga", 0.7413, 0.25, 0.2553], ["Ga", 0.5087, 0.5, 0.2553], ["Ga", 0.7413, 0.75, 0.2553], ["As", 0.125, 0.375, 0.2128], ["Sb", 0.375, 0.125, 0.2128], ["As", 0.125, 0.875, 0.2128], ["Sb", 0.375, 0.625, 0.2128], ["As", 0.625, 0.375, 0.2128], ["Sb", 0.875, 0.125, 0.2128], ["As", 0.625, 0.875, 0.2128], ["Sb", 0.875, 0.625, 0.2128], ["Ga", 0.0087, 0.25, 0.1702], ["Ga", 0.2413, 0.0, 0.1702], ["Ga", 0.0087, 0.75, 0.1702], ["Ga", 0.2413, 0.5, 0.1702], ["Ga", 0.5087, 0.25, 0.1702], ["Ga", 0.7413, 0.0, 0.1702], ["Ga", 0.5087, 0.75, 0.1702], ["Ga", 0.7413, 0.5, 0.1702], ["As", 0.125, 0.125, 0.1277], ["Sb", 0.375, 0.375, 0.1277], ["As", 0.125, 0.625, 0.1277], ["Sb", 0.375, 0.875, 0.1277], ["As", 0.625, 0.125, 0.1277], ["Sb", 0.875, 0.375, 0.1277], ["As", 0.625, 0.625, 0.1277], ["Sb", 0.875, 0.875, 0.1277], ["Ga", 0.0119, 0.9988, 0.0839], ["Ga", 0.2511, 0.2379, 0.0861], ["Ga", 0.0083, 0.5051, 0.0825], ["Ga", 0.2429, 0.7463, 0.0832], ["Ga", 0.5157, 0.9954, 0.0817], ["Ga", 0.7365, 0.25, 0.0861], ["Ga", 0.5095, 0.5062, 0.0861], ["Ga", 0.743, 0.7433, 0.0824], ["As", 0.1484, 0.3791, 0.0475], ["Sb", 0.3696, 0.1128, 0.0393], ["As", 0.1326, 0.8757, 0.0416], ["Sb", 0.3965, 0.6419, 0.0418], ["As", 0.6217, 0.3785, 0.0478], ["Sb", 0.881, 0.1372, 0.0454], ["As", 0.6316, 0.8673, 0.0405], ["Sb", 0.8767, 0.6241, 0.0347], ["Ga", 0.05, 0.2475, 0.0073], ["Ga", 0.2367, 0.9993, 0.9862], ["Ga", 0.993, 0.7934, 0.9942], ["Ga", 0.2835, 0.4844, 0.0059], ["Ga", 0.4885, 0.2738, 0.006], ["Ga", 0.7756, 0.9836, 0.0033], ["Ga", 0.4937, 0.7653, 0.9816], ["Ga", 0.7316, 0.4841, 0.9963], ["O", 0.3838, 0.3821, 0.9791], ["O", 0.1151, 0.0401, 0.5206], ["O", 0.2521, 0.4449, 0.6932], ["O", 0.9132, 0.6907, 0.5733], ["O", 0.1943, 0.3109, 0.9343], ["Sn", 0.6245, 0.0347, 0.7949], ["Si", 0.076, 0.5635, 0.7746], ["O", 0.979, 0.7315, 0.8737], ["O", 0.6135, 0.7385, 0.5731], ["Sn", 0.1294, 0.4086, 0.493], ["Sn", 0.7357, 0.5454, 0.5053], ["Si", 0.6345, 0.1146, 0.4845], ["O", 0.5308, 0.9829, 0.9138], ["O", 0.234, 0.6855, 0.9023], ["O", 0.589, 0.8004, 0.8489], ["O", 0.5932, 0.6346, 0.7985], ["O", 0.1462, 0.6205, 0.4349], ["Si", 0.4763, 0.3114, 0.6737], ["Sn", 0.591, 0.8556, 0.7143], ["O", 0.0987, 0.2565, 0.5135], ["Si", 0.4072, 0.3884, 0.931], ["Si", 0.6386, 0.6727, 0.8417], ["O", 0.3266, 0.7524, 0.466], ["Si", 0.3038, 0.6062, 0.9315], ["O", 0.1993, 0.8271, 0.7326], ["O", 0.0736, 0.1344, 0.9069], ["O", 0.2388, 0.6991, 0.5605], ["O", 0.6101, 0.7858, 0.9415], ["Si", 0.4383, 0.8252, 0.4745], ["O", 0.557, 0.1961, 0.9695], ["O", 0.2568, 0.1118, 0.625], ["Sn", 0.4928, 0.1288, 0.7238], ["O", 0.2276, 0.5796, 0.9691], ["Si", 0.3837, 0.1583, 0.615], ["O", 0.5218, 0.1568, 0.5057], ["Sn", 0.4353, 0.8609, 0.8399], ["Sn", 0.3011, 0.822, 0.6889], ["O", 0.626, 0.0291, 0.7029], ["O", 0.1072, 0.0726, 0.8154], ["O", 0.8441, 0.7129, 0.6441], ["O", 0.087, 0.5668, 0.7278], ["Si", 0.5745, 0.755, 0.6173], ["O", 0.8651, 0.1463, 0.9546], ["O", 0.9239, 0.0848, 0.5621], ["Sn", 0.3906, 0.5408, 0.7082], ["O", 0.4031, 0.266, 0.9101], ["O", 0.2162, 0.8956, 0.6484], ["O", 0.0855, 0.9863, 0.596], ["O", 0.8266, 0.1683, 0.7314], ["O", 0.6093, 0.102, 0.4365], ["O", 0.5864, 0.1735, 0.7686], ["O", 0.4827, 0.0162, 0.8252], ["O", 0.4469, 0.4817, 0.4714], ["O", 0.7925, 0.8911, 0.5786], ["Sn", 0.0997, 0.2504, 0.8048], ["O", 0.2952, 0.6545, 0.6774], ["O", 0.491, 0.6973, 0.7296], ["O", 0.6245, 0.6627, 0.6467], ["O", 0.0641, 0.2318, 0.7354], ["O", 0.2857, 0.9159, 0.8146], ["O", 0.8666, 0.0383, 0.6622], ["O", 0.4316, 0.6552, 0.9434], ["Si", 0.463, 0.4632, 0.5169], ["O", 0.9104, 0.9241, 0.9783], ["O", 0.335, 0.4874, 0.9103], ["O", 0.2472, 0.3579, 0.4574], ["O", 0.6773, 0.9942, 0.5004], ["Si", 0.1651, 0.1475, 0.4979], ["O", 0.4257, 0.95, 0.4568], ["O", 0.611, 0.5788, 0.9853], ["O", 0.3809, 0.0376, 0.7523], ["O", 0.0591, 0.6569, 0.6317], ["O", 0.0026, 0.716, 0.9464], ["O", 0.5638, 0.7747, 0.4647], ["Si", 0.9293, 0.6386, 0.6169], ["O", 0.9346, 0.2539, 0.7928], ["Sn", 0.364, 0.8011, 0.5682], ["Si", 0.8019, 0.9564, 0.8529], ["O", 0.6614, 0.5797, 0.4449], ["O", 0.1361, 0.9191, 0.8734], ["Sn", 0.5961, 0.5874, 0.9287], ["Si", 0.9242, 0.252, 0.7459], ["O", 0.746, 0.9122, 0.8934], ["O", 0.1694, 0.6385, 0.7976], ["O", 0.5792, 0.5915, 0.873], ["O", 0.2936, 0.9451, 0.5776], ["O", 0.3932, 0.8838, 0.9683], ["O", 0.2563, 0.5137, 0.6057], ["Sn", 0.5919, 0.2261, 0.9147], ["O", 0.5945, 0.4814, 0.528], ["O", 0.4207, 0.2804, 0.6319], ["O", 0.8145, 0.2767, 0.6508], ["O", 0.4357, 0.754, 0.6165], ["O", 0.593, 0.2389, 0.6834], ["Si", 0.8622, 0.2845, 0.9491], ["O", 0.4934, 0.4468, 0.6781], ["O", 0.9519, 0.6089, 0.7884], ["O", 0.724, 0.7621, 0.7053], ["Si", 0.8705, 0.8034, 0.5519], ["O", 0.1225, 0.9107, 0.953], ["Sn", 0.6397, 0.8689, 0.5366], ["Sn", 0.1675, 0.5465, 0.6523], ["Sn", 0.2104, 0.7938, 0.7868], ["O", 0.6855, 0.0889, 0.6197], ["O", 0.9846, 0.3297, 0.9677], ["O", 0.4118, 0.3392, 0.5269], ["Si", 0.6477, 0.9144, 0.9269], ["O", 0.7714, 0.5742, 0.9338], ["Si", 0.5783, 0.0013, 0.6159], ["Sn", 0.0515, 0.3456, 0.9061], ["O", 0.31, 0.0508, 0.9376], ["O", 0.7772, 0.775, 0.5178], ["O", 0.7764, 0.6563, 0.8471], ["O", 0.1624, 0.5036, 0.5363], ["O", 0.3917, 0.7366, 0.7996], ["Si", 0.4765, 0.6511, 0.7748], ["O", 0.46, 0.8324, 0.5221], ["O", 0.1364, 0.2938, 0.8591], ["O", 0.7318, 0.0624, 0.8361], ["Sn", 0.3207, 0.0868, 0.8036], ["O", 0.3189, 0.1045, 0.8599], ["Si", 0.0571, 0.967, 0.8391], ["Sn", 0.8725, 0.423, 0.6668], ["O", 0.0512, 0.4218, 0.6651], ["Sn", 0.1033, 0.393, 0.7205], ["Sn", 0.2443, 0.1837, 0.9005], ["O", 0.7601, 0.35, 0.9698], ["Si", 0.7435, 0.6668, 0.6723], ["O", 0.8835, 0.3172, 0.9042], ["O", 0.9909, 0.4537, 0.4667], ["O", 0.3008, 0.1547, 0.5022], ["O", 0.8069, 0.8655, 0.8176], ["O", 0.7725, 0.5428, 0.6885], ["O", 0.3995, 0.162, 0.5694], ["Sn", 0.7463, 0.1501, 0.6811], ["O", 0.394, 0.2529, 0.7058], ["O", 0.4693, 0.0643, 0.6339], ["Sn", 0.1135, 0.7942, 0.909], ["O", 0.3857, 0.5488, 0.5429], ["O", 0.1405, 0.1283, 0.4499], ["O", 0.8908, 0.508, 0.6168], ["O", 0.0873, 0.8749, 0.4617], ["O", 0.6901, 0.9915, 0.9613], ["Sn", 0.9096, 0.6117, 0.9079], ["Si", 0.4089, 0.2038, 0.5259], ["O", 0.7267, 0.2165, 0.4784], ["Si", 0.214, 0.9841, 0.6134], ["O", 0.9799, 0.8765, 0.5391], ["O", 0.1108, 0.1109, 0.9886], ["O", 0.3632, 0.8664, 0.8912], ["O", 0.0484, 0.8534, 0.808], ["O", 0.4446, 0.8975, 0.691], ["Si", 0.0287, 0.9982, 0.5532], ["Si", 0.4008, 0.9482, 0.926], ["O", 0.4073, 0.5344, 0.7646], ["O", 0.9154, 0.3771, 0.7239], ["O", 0.6107, 0.8796, 0.6364], ["O", 0.5423, 0.4196, 0.927], ["Si", 0.2598, 0.5621, 0.5622], ["O", 0.0316, 0.5091, 0.8965], ["O", 0.2564, 0.2325, 0.7871], ["Sn", 0.8426, 0.0315, 0.6078], ["O", 0.5539, 0.9716, 0.5716], ["Sn", 0.0027, 0.0455, 0.948], ["Sn", 0.9099, 0.7366, 0.8202], ["O", 0.1025, 0.4257, 0.7807], ["O", 0.9343, 0.9883, 0.8603], ["O", 0.6057, 0.8881, 0.7694]]}, "structure_after_r2scan": {"lattice_angstrom": [[11.814, 0.0, 0.0], [0.0, 11.814, 0.0], [0.0, 0.0, 34.699]], "sites_fractional": [["Ga", 0.0831, 0.983, 0.4305], ["Ga", 0.2156, 0.2606, 0.4223], ["Ga", 0.0238, 0.5329, 0.4218], ["Ga", 0.1972, 0.7585, 0.4418], ["Ga", 0.5019, 0.0123, 0.4177], ["Ga", 0.7284, 0.2313, 0.4252], ["Ga", 0.5272, 0.5045, 0.4305], ["Ga", 0.6696, 0.7397, 0.4347], ["As", 0.1054, 0.3783, 0.3775], ["Sb", 0.365, 0.1436, 0.3824], ["As", 0.1482, 0.8684, 0.3752], ["Sb", 0.3789, 0.6107, 0.3853], ["As", 0.6304, 0.3764, 0.3835], ["Sb", 0.8897, 0.1082, 0.3916], ["As", 0.613, 0.872, 0.3814], ["Sb", 0.8631, 0.6511, 0.3902], ["Ga", 0.9985, 0.2386, 0.3406], ["Ga", 0.2481, 0.0091, 0.3381], ["Ga", 0.0063, 0.751, 0.3415], ["Ga", 0.2353, 0.4969, 0.3409], ["Ga", 0.5127, 0.2545, 0.3406], ["Ga", 0.7482, 0.0002, 0.3435], ["Ga", 0.5012, 0.7427, 0.3404], ["Ga", 0.7505, 0.509, 0.3434], ["As", 0.125, 0.125, 0.2979], ["Sb", 0.375, 0.375, 0.2979], ["As", 0.125, 0.625, 0.2979], ["Sb", 0.375, 0.875, 0.2979], ["As", 0.625, 0.125, 0.2979], ["Sb", 0.875, 0.375, 0.2979], ["As", 0.625, 0.625, 0.2979], ["Sb", 0.875, 0.875, 0.2979], ["Ga", 0.0087, 0.0, 0.2553], ["Ga", 0.2413, 0.25, 0.2553], ["Ga", 0.0087, 0.5, 0.2553], ["Ga", 0.2413, 0.75, 0.2553], ["Ga", 0.5087, 0.0, 0.2553], ["Ga", 0.7413, 0.25, 0.2553], ["Ga", 0.5087, 0.5, 0.2553], ["Ga", 0.7413, 0.75, 0.2553], ["As", 0.125, 0.375, 0.2128], ["Sb", 0.375, 0.125, 0.2128], ["As", 0.125, 0.875, 0.2128], ["Sb", 0.375, 0.625, 0.2128], ["As", 0.625, 0.375, 0.2128], ["Sb", 0.875, 0.125, 0.2128], ["As", 0.625, 0.875, 0.2128], ["Sb", 0.875, 0.625, 0.2128], ["Ga", 0.0087, 0.25, 0.1702], ["Ga", 0.2413, 0.0, 0.1702], ["Ga", 0.0087, 0.75, 0.1702], ["Ga", 0.2413, 0.5, 0.1702], ["Ga", 0.5087, 0.25, 0.1702], ["Ga", 0.7413, 0.0, 0.1702], ["Ga", 0.5087, 0.75, 0.1702], ["Ga", 0.7413, 0.5, 0.1702], ["As", 0.125, 0.125, 0.1277], ["Sb", 0.375, 0.375, 0.1277], ["As", 0.125, 0.625, 0.1277], ["Sb", 0.375, 0.875, 0.1277], ["As", 0.625, 0.125, 0.1277], ["Sb", 0.875, 0.375, 0.1277], ["As", 0.625, 0.625, 0.1277], ["Sb", 0.875, 0.875, 0.1277], ["Ga", 0.014, 0.9963, 0.0846], ["Ga", 0.2526, 0.2363, 0.0862], ["Ga", 0.0088, 0.5038, 0.0832], ["Ga", 0.2433, 0.7457, 0.084], ["Ga", 0.514, 0.9962, 0.0823], ["Ga", 0.7335, 0.2518, 0.0864], ["Ga", 0.511, 0.5043, 0.0862], ["Ga", 0.7424, 0.7417, 0.0831], ["As", 0.1441, 0.3745, 0.048], ["Sb", 0.3699, 0.1118, 0.0381], ["As", 0.1308, 0.872, 0.0421], ["Sb", 0.3913, 0.635, 0.0416], ["As", 0.6213, 0.3785, 0.0466], ["Sb", 0.8756, 0.1314, 0.0465], ["As", 0.6266, 0.8647, 0.042], ["Sb", 0.8723, 0.6186, 0.0356], ["Ga", 0.0433, 0.2401, 0.0092], ["Ga", 0.2321, 0.9924, 0.9873], ["Ga", 0.9862, 0.7868, 0.9977], ["Ga", 0.2759, 0.4758, 0.0054], ["Ga", 0.4894, 0.2734, 0.0041], ["Ga", 0.768, 0.9797, 0.0022], ["Ga", 0.4755, 0.7532, 0.9807], ["Ga", 0.7286, 0.4864, 0.9928], ["O", 0.3754, 0.3742, 0.9782], ["O", 0.1276, 0.0374, 0.5236], ["O", 0.2361, 0.4347, 0.6917], ["O", 0.9099, 0.6879, 0.5711], ["O", 0.1884, 0.2989, 0.9323], ["Sn", 0.6104, 0.0145, 0.7932], ["Si", 0.0608, 0.5443, 0.7783], ["O", 0.9597, 0.7146, 0.8769], ["O", 0.6217, 0.7317, 0.5605], ["Sn", 0.1074, 0.4007, 0.4933], ["Sn", 0.7097, 0.5552, 0.5151], ["Si", 0.6398, 0.1268, 0.4845], ["O", 0.518, 0.9699, 0.9133], ["O", 0.2176, 0.6751, 0.9021], ["O", 0.5687, 0.7885, 0.8464], ["O", 0.5658, 0.6164, 0.7981], ["O", 0.149, 0.6165, 0.4343], ["Si", 0.4676, 0.3019, 0.6719], ["Sn", 0.5725, 0.844, 0.7106], ["O", 0.093, 0.2474, 0.5138], ["Si", 0.3946, 0.379, 0.9299], ["Si", 0.6156, 0.6591, 0.84], ["O", 0.3551, 0.7489, 0.4484], ["Si", 0.2882, 0.5952, 0.9309], ["O", 0.1842, 0.8034, 0.7349], ["O", 0.0627, 0.1262, 0.9079], ["O", 0.207, 0.6863, 0.5609], ["O", 0.5944, 0.7729, 0.9417], ["Si", 0.4352, 0.831, 0.4746], ["O", 0.5531, 0.1917, 0.9675], ["O", 0.2553, 0.1036, 0.6277], ["Sn", 0.4823, 0.1187, 0.7221], ["O", 0.2149, 0.5694, 0.9692], ["Si", 0.3801, 0.1441, 0.6132], ["O", 0.525, 0.1605, 0.5065], ["Sn", 0.4146, 0.848, 0.8396], ["Sn", 0.2825, 0.8094, 0.6909], ["O", 0.6095, 0.0164, 0.6992], ["O", 0.0829, 0.0577, 0.8151], ["O", 0.844, 0.7049, 0.6431], ["O", 0.0726, 0.5544, 0.7316], ["Si", 0.575, 0.7366, 0.6048], ["O", 0.8556, 0.135, 0.9593], ["O", 0.9265, 0.0829, 0.5607], ["Sn", 0.3736, 0.5311, 0.7065], ["O", 0.3944, 0.257, 0.9085], ["O", 0.191, 0.8978, 0.6559], ["O", 0.0811, 0.9867, 0.5983], ["O", 0.8123, 0.1561, 0.7273], ["O", 0.6126, 0.1109, 0.4368], ["O", 0.574, 0.1559, 0.7679], ["O", 0.4658, 0.9989, 0.822], ["O", 0.4534, 0.4431, 0.4698], ["O", 0.7952, 0.8875, 0.5745], ["Sn", 0.0813, 0.2329, 0.8035], ["O", 0.2809, 0.6441, 0.674], ["O", 0.4653, 0.6837, 0.7295], ["O", 0.6311, 0.6446, 0.6329], ["O", 0.0491, 0.223, 0.7312], ["O", 0.2657, 0.9033, 0.8134], ["O", 0.8556, 0.0287, 0.6596], ["O", 0.4154, 0.6451, 0.9431], ["Si", 0.4427, 0.4549, 0.516], ["O", 0.9046, 0.9168, 0.9808], ["O", 0.3219, 0.4778, 0.9095], ["O", 0.2353, 0.3623, 0.4601], ["O", 0.6963, 0.0116, 0.4999], ["Si", 0.1674, 0.1437, 0.498], ["O", 0.4294, 0.9589, 0.4596], ["O", 0.5978, 0.5703, 0.985], ["O", 0.3693, 0.0226, 0.7488], ["O", 0.0546, 0.6455, 0.629], ["O", 0.9972, 0.7068, 0.9498], ["O", 0.5763, 0.801, 0.4764], ["Si", 0.9245, 0.6317, 0.6141], ["O", 0.9183, 0.2363, 0.789], ["Sn", 0.3367, 0.7827, 0.567], ["Si", 0.7845, 0.9404, 0.8528], ["O", 0.6429, 0.5939, 0.4515], ["O", 0.1184, 0.9099, 0.8739], ["Sn", 0.5818, 0.5807, 0.9283], ["Si", 0.9097, 0.2398, 0.742], ["O", 0.7296, 0.8933, 0.8929], ["O", 0.153, 0.6192, 0.8021], ["O", 0.5572, 0.5834, 0.8734], ["O", 0.2894, 0.9256, 0.5867], ["O", 0.3796, 0.8759, 0.9681], ["O", 0.2453, 0.4964, 0.6016], ["Sn", 0.5818, 0.2247, 0.9119], ["O", 0.5605, 0.5006, 0.5333], ["O", 0.4192, 0.2665, 0.6296], ["O", 0.8035, 0.266, 0.6469], ["O", 0.4388, 0.7164, 0.6042], ["O", 0.5853, 0.2322, 0.6828], ["Si", 0.8536, 0.2731, 0.9515], ["O", 0.4786, 0.438, 0.677], ["O", 0.937, 0.5875, 0.7929], ["O", 0.6964, 0.745, 0.6979], ["Si", 0.8788, 0.8028, 0.5486], ["O", 0.1152, 0.9028, 0.9538], ["Sn", 0.6526, 0.8713, 0.528], ["Sn", 0.159, 0.531, 0.6483], ["Sn", 0.1891, 0.7742, 0.7893], ["O", 0.6792, 0.0744, 0.6143], ["O", 0.9786, 0.3175, 0.9683], ["O", 0.4068, 0.3324, 0.5327], ["Si", 0.6337, 0.9009, 0.9267], ["O", 0.7616, 0.5645, 0.9364], ["Si", 0.5728, 0.9859, 0.6073], ["Sn", 0.0399, 0.324, 0.9061], ["O", 0.3006, 0.0439, 0.9367], ["O", 0.7948, 0.7824, 0.5116], ["O", 0.751, 0.6407, 0.8444], ["O", 0.1196, 0.4944, 0.5383], ["O", 0.3683, 0.7208, 0.8003], ["Si", 0.45, 0.635, 0.7745], ["O", 0.4058, 0.8242, 0.5191], ["O", 0.1197, 0.2794, 0.8573], ["O", 0.7114, 0.0445, 0.8361], ["Sn", 0.3063, 0.07, 0.8005], ["O", 0.3062, 0.0933, 0.857], ["Si", 0.0368, 0.9523, 0.8393], ["Sn", 0.8597, 0.4132, 0.6629], ["O", 0.0369, 0.4162, 0.6637], ["Sn", 0.0851, 0.3861, 0.7196], ["Sn", 0.2362, 0.1716, 0.8986], ["O", 0.7542, 0.3432, 0.9719], ["Si", 0.7328, 0.6546, 0.6652], ["O", 0.8715, 0.2991, 0.906], ["O", 0.979, 0.4469, 0.4626], ["O", 0.3031, 0.1574, 0.4988], ["O", 0.7933, 0.8504, 0.8175], ["O", 0.7581, 0.5317, 0.6834], ["O", 0.3855, 0.1434, 0.5672], ["Sn", 0.7331, 0.1387, 0.677], ["O", 0.3849, 0.2429, 0.7039], ["O", 0.4684, 0.0483, 0.6285], ["Sn", 0.1003, 0.7868, 0.9101], ["O", 0.3409, 0.538, 0.5312], ["O", 0.1402, 0.1245, 0.4505], ["O", 0.8812, 0.502, 0.6133], ["O", 0.12, 0.8728, 0.4643], ["O", 0.6796, 0.9763, 0.9609], ["Sn", 0.9092, 0.596, 0.915], ["Si", 0.4073, 0.1983, 0.5259], ["O", 0.7254, 0.234, 0.4782], ["Si", 0.2051, 0.9772, 0.6187], ["O", 0.9922, 0.8742, 0.5396], ["O", 0.1044, 0.103, 0.99], ["O", 0.3463, 0.8566, 0.8912], ["O", 0.0299, 0.8347, 0.8103], ["O", 0.4296, 0.8744, 0.684], ["Si", 0.0341, 0.9977, 0.5542], ["Si", 0.3879, 0.9389, 0.9255], ["O", 0.38, 0.5201, 0.7632], ["O", 0.8985, 0.3668, 0.721], ["O", 0.5987, 0.861, 0.6261], ["O", 0.5305, 0.4114, 0.9265], ["Si", 0.229, 0.5499, 0.5588], ["O", 0.0244, 0.4904, 0.9014], ["O", 0.2362, 0.2115, 0.7842], ["Sn", 0.8401, 0.0265, 0.6049], ["O", 0.5529, 0.9633, 0.5621], ["Sn", 0.9964, 0.0372, 0.9499], ["Sn", 0.8898, 0.7166, 0.8232], ["O", 0.0868, 0.4064, 0.7818], ["O", 0.9156, 0.9745, 0.8613], ["O", 0.5945, 0.8711, 0.7656]]}, "definitions": "The barrier for holes is the channel's valence edge less the insulator's, and that for electrons is the insulator's conduction edge less the channel's. By our own rule, the glass's valence edge passes over one filled level for every 20 anions, which in oxides usually puts it 0.2 to 0.7 eV under the highest, and with nitrogen can put it further. Its conduction edge passes over up to as many empty levels that are spread over fewer than ten atoms.", "notes_on_the_results": {"why_null": "Most of this design's stacks have no gap, so charge can cross their interfaces and pin the line-up. The mean barriers are left null, as are those of each stack with no gap."}, "run_times": ["r²SCAN and HSE06 on the channel's crystal in our DFT code (8 atoms): 91 s on 16 vCPUs (AMD EPYC).", "melt, quench and vibrations of the glass with PET-MAD, 6 runs (114 atoms): 2,376 to 2,597 s each on 4 vCPUs (AMD EPYC).", "r²SCAN relaxation of the glass in our DFT code, 6 runs (114 atoms): 171 to 1,532 s each on 16 vCPUs (AMD EPYC, Intel Xeon).", "levels of the glass in our DFT code, once with HSE06 and twice with dielectric-dependent PBE0, 6 runs (114 atoms): 334 to 746 s each on 16 vCPUs (AMD EPYC, Intel Xeon).", "melt and quench of the insulator on the channel with PET-MAD, 10 runs (256 atoms): 455 to 1,346 s each on 16 vCPUs (AMD EPYC, Intel Xeon).", "r²SCAN relaxation of the stack in our DFT code, 10 runs (256 atoms): 299 to 738 s each on 16 vCPUs (AMD EPYC, Intel Xeon)."]}